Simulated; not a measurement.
{"formula": "Ti2PdAuAl2", "space_group": "P-6m2", "property": "a calculation that gave no result", "of": {"calculation": "magnetocrystalline anisotropy", "settings": {"functional": "r2SCAN", "self-consistent": false}}, "method": {"name": "magnetocrystalline anisotropy, for the crystal as relaxed in r²SCAN", "program": "dft"}, "notes": ["The remaining notes are on the crystal's structure and ground state.", "r²SCAN can give a metal moments that are too large, or that the real one lacks, and can choose the wrong order."], "structure": {"cell": {"a": 4.403, "c": 5.695}, "sites": [["Ti", "2g", 0, 0, 0.2413], ["Pd", "1c", "1/3", "2/3", 0], ["Au", "1f", "2/3", "1/3", 0.5], ["Al", "1d", "1/3", "2/3", 0.5], ["Al", "1e", "2/3", "1/3", 0]], "relaxed_in": "r²SCAN", "starting_structure": "a calculated one from the Open Quantum Materials Database"}, "ground_state": {"method": "r²SCAN", "program": "dft", "energy_above_hull_meV_per_atom": 33, "magnetic_order": "ferromagnetic"}, "notes_on_the_results": {"notes": ["The anisotropy is not settled, since the spins' response to spin–orbit coupling could not be solved."]}, "run_times": {"this_calculation": ["r²SCAN single point with force-theorem magnetic anisotropy, stopped by an error (6 atoms, 567 k-points, spin-polarised): 23 s on 16 vCPUs (AMD EPYC)."]}}